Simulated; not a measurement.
{"formula": "La4Sn2O", "space_group": "P2_1/m", "property": "orbital make-up of the electronic states", "method": {"name": "r²SCAN, with Löwdin's projections of the states", "program": "our DFT code", "known_error": "In our tests on 61 crystals, our DFT code and VASP agreed within 0.05 eV on a centre and 1 point on a share nine times in ten, but another choice of orbitals often changes a share by 10 to 60% of itself, and typically moves a centre by 0.1 eV, or by 0.3 for an early metal's d and 0.7 for a metal's p."}, "notes": ["Our DFT code projects the states on free atoms' orbitals, made orthogonal by Löwdin's method, and our own script averages over energy, so counts and shares are approximate.", "A shell's centre is the mean energy of the middle 80% of its filled states, over all its element's atoms, and its marks are the means around their 10% and 90% points. Its count includes its share of the bonds, so a formally empty shell has one too.", "What a shell has below the lowest energy that is counted, as in the 2s bands of N, O and F, is left out, so its count can be short.", "Energies are from the Fermi level, and states are counted down to −12 eV, or −17 for Sn 5s. A shell may have gaps between its marks, so its centre is a mean and needn't be a level. Weight in a distant band can pull a mark far out, and the centre too.", "Densities of states are of both spins, and are converged to about 5%, except beside narrow peaks and in dips. Those at the Fermi level are averaged over about 0.1 eV, so beside a steep edge they take in its tail.", "The rest of the states lies in shells that aren't named, such as most elements' outer s, or in no orbital, as between the atoms. Most metals' empty p shells aren't projected on, so their neighbours' counts and shares take in part of that weight.", "The d shell of La is wide enough to take in part of the neighbours' states, so its weight in the filled states and at the Fermi level can be too high.", "The f shell of La is empty in the free atom, so its count is mixed in from other states, and its weight in the filled states and at the Fermi level depends much on the projection.", "These states are calculated without spin–orbit coupling, which would split Sn 5p.", "The remaining notes are on the crystal's structure and ground state.", "r²SCAN can give a metal moments that are too large, or that the real one lacks, and can choose the wrong order."], "caution": "The crystal's structure or ground state is in some doubt; see the notes after the results.", "structure": {"cell": {"a": 6.634, "b": 6.995, "c": 9.689, "beta": 107.99}, "sites": [["La", "2e", 0.1915, 0.25, 0.0412], ["La", "2e", 0.7389, 0.25, 0.6507], ["La", "4f", 0.2621, 0.516, 0.7147], ["Sn", "2e", 0.2444, 0.25, 0.4013], ["Sn", "2e", 0.6683, 0.25, 0.9636], ["O", "2e", 0.0999, 0.25, 0.7786]], "relaxed_in": "r²SCAN", "starting_structure": "a calculated one from the Alexandria database"}, "values": {"filled_shells": {"La 5d": {"electrons_per_atom": 1.9, "centre_eV": -2.09, "lower_mark_eV": -6.1, "upper_mark_eV": -0.4}, "La 4f": {"electrons_per_atom": 0.2, "centre_eV": -1.97, "lower_mark_eV": -5.5, "upper_mark_eV": -0.3}, "Sn 5s": {"electrons_per_atom": 1.4, "centre_eV": -6.96, "lower_mark_eV": -7.3, "upper_mark_eV": -6.2}, "Sn 5p": {"electrons_per_atom": 3.0, "centre_eV": -1.59, "lower_mark_eV": -2.5, "upper_mark_eV": -0.8}, "O 2p": {"electrons_per_atom": 4.6, "centre_eV": -5.43, "lower_mark_eV": -5.6, "upper_mark_eV": -5.1}}, "states_at_the_fermi_level_per_eV_per_atom": 0.38, "mean_states_per_eV_per_atom_in_ranges_from_the_fermi_level": {"−1.5 to 0 eV": 0.69, "−0.3 to 0 eV": 0.4, "0 to 0.3 eV": 0.54, "0 to 1.5 eV": 1.08}, "shares_at_the_fermi_level_percent": {"La 5d": 76, "La 4f": 8, "Sn 5p": 8, "O 2p": 1, "Sn 5s": 1, "the rest": 6}, "states_at_the_fermi_level_per_eV_per_atom_of_its_element": {"La 5d": 0.5, "La 4f": 0.055, "Sn 5s": 0.007, "Sn 5p": 0.1, "O 2p": 0.029}}, "ground_state": {"method": "r²SCAN", "program": "our DFT code", "energy_above_hull_meV_per_atom": 46, "magnetic_order": "ferromagnetic", "kind_of_order_is_decided_in_this_method": false}, "notes_on_the_results": {"notes": ["Within 1.5 eV of the Fermi level the density of states, per eV and atom and averaged over about 0.1 eV, is highest (2.33) at the upper end of that range. Within 1.5 eV of the Fermi level it is lowest (0.37) at −0.35 eV.", "The remaining notes are on the crystal's structure and ground state.", "Another structure of this formula, one from Alexandria in space group I4/mmm, lies 11 meV per atom below the crystal."]}, "run_times": {"this_property": ["Our DFT code, r²SCAN single point with density of states (14 atoms, 120 k-points, 770-point k-mesh for the density of states, spin-polarised): 3.1 min on 16 vCPUs (AMD EPYC)."]}}